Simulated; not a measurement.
{"formula": "BaPtGaAl2", "space_group": "I4mm", "property": "relaxed structure and formation energy", "method": {"name": "r²SCAN", "program": "our DFT code", "known_error": "On alloys and other crystals with few anions or none in our tests, it missed measured formation enthalpies by 0.05 eV per atom and volumes by 1.5% on average. Its competing phases and elements may have used any of our builds. Put on one zero, their energies agreed within 0.13 meV per atom in nine of ten, but about one magnetic run in fifty ended in another state."}, "notes": ["A learned potential took the relaxation's first steps, and DFT finished it. No distortion of lower symmetry was looked for, except any that an order of spins or orbitals brings, so the crystal may be unstable against one.", "The values with spin–orbit coupling rest on a further run, with no atom moved. All the others leave it out. In our tests on six compounds, our DFT code and VASP differed by 0.01 eV per atom on average in the coupling's effect on the formation energy.", "The hull is built from a list of measured and predicted phases of these elements, in the same method. Most of those were relaxed by a learned potential and then loosely by DFT, which in a few left the potential's cell as it was.", "In our tests the cohesive energies of 22 transition metals missed by 0.4 eV per atom on average, and a compound carries its elements' errors in proportion.", "The states at the Fermi level are averaged over about 0.1 eV.", "The formation energy is relative to bcc Ba, fcc Pt, α-Ga and fcc Al.", "Our list of phases has no other structure of this formula, so none was compared."], "structure": {"cell": {"a": 4.41, "c": 11.188}, "sites": [["Ba", "2a", 0, 0, 0], ["Pt", "2a", 0, 0, 0.3631], ["Ga", "2a", 0, 0, 0.6069], ["Al", "4b", 0, 0.5, 0.2499]], "relaxed_in": "r²SCAN", "before_relaxation": {"source": "a calculated one from the Open Quantum Materials Database", "space_group": "I4mm", "cell": {"a": 4.443, "c": 11.2}, "sites": [["Ba", "2a", 0, 0, 0], ["Pt", "2a", 0, 0, 0.3627], ["Ga", "2a", 0, 0, 0.6046], ["Al", "4b", 0, 0.5, 0.2513]]}}, "values": {"formation_energy_eV_per_atom": -0.741, "energy_above_hull_meV_per_atom": 73, "cohesive_energy_eV_per_atom": 4.29, "band_gap_eV": 0.0, "states_at_fermi_level_per_eV_per_atom": 0.4, "unenhanced_sommerfeld_coefficient_mJ_per_K2_per_mol_of_atoms": 0.95, "density_g_per_cm3": 6.96, "volume_Å3_per_atom": 21.76, "magnetic_order": "none", "formation_energy_with_spin_orbit_eV_per_atom": -0.729, "band_gap_with_spin_orbit_eV": 0.0, "states_at_fermi_level_with_spin_orbit_per_eV_per_atom": 0.41, "dimensions_of_bonding": 3, "is_polar": true, "nearest_neighbours_Å": {"Pt–Al": 2.54, "Ga–Al": 2.72, "Ba–Ga": 3.34}, "neighbours": {"Ba": "4 Ga at 3.34 Å, 4 Pt at 3.47 Å and 8 Al at 3.56 Å", "Pt": "4 Al at 2.54 Å, 1 Ga at 2.73 Å and 4 Ba at 3.47 Å", "Ga": "4 Al at 2.72 Å, 1 Pt at 2.73 Å and 4 Ba at 3.34 Å", "Al": "2 Pt at 2.54 Å, 2 Ga at 2.72 Å, 4 Al at 3.12 Å and 4 Ba at 3.56 Å [distorted cuboctahedron]"}, "lowest_mixture_of_other_formulas": [{"formula": "BaGa2", "space_group": "P6/mmm", "share_of_atoms": 0.3, "formation_energy_eV_per_atom": -0.577, "structure_is_from": "the Materials Project"}, {"formula": "BaPtAl2", "space_group": "Cmcm", "share_of_atoms": 0.267, "formation_energy_eV_per_atom": -0.858, "structure_is_by_analogy": true}, {"formula": "BaPt2Al5", "space_group": "Immm", "share_of_atoms": 0.267, "formation_energy_eV_per_atom": -0.866, "structure_is_from": "OQMD"}, {"formula": "Pt2Al3", "space_group": "P-3m1", "share_of_atoms": 0.167, "formation_energy_eV_per_atom": -1.083, "structure_is_from": "the Materials Project"}], "energy_above_that_mixture_meV_per_atom": 73}, "notes_on_the_results": {"notes": ["No moments survive from a start with parallel spins."]}, "run_times": {"relaxation_and_ground_state": ["The learned potential PET-MAD, first guess at the structure, which DFT may not use (5 atoms): 10 s on 4 vCPUs (AMD EPYC).", "Our DFT code, r²SCAN single point, 4 runs (5 atoms): from 9 s (288 k-points, light settings) to 14 s (864 k-points) on 4 vCPUs (AMD EPYC), summing to 47 s.", "Our DFT code, r²SCAN relaxation (5 atoms, 400 k-points, 6 steps): 19 s on 4 vCPUs (AMD EPYC).", "Our DFT code, r²SCAN relaxation (5 atoms, 864 k-points, 4 steps): 9 s on 16 vCPUs (AMD EPYC).", "Our DFT code, r²SCAN single point with band energies (5 atoms, 400 k-points, bands at 184 k-points): 20 s on 4 vCPUs (AMD EPYC).", "Our DFT code, r²SCAN single point with density of states (5 atoms, 243 k-points, 1,944-point k-mesh for the density of states): 16 s on 4 vCPUs (AMD EPYC).", "Our DFT code, r²SCAN+SOC single point with density of states (5 atoms, 243 k-points, 1,944-point k-mesh for the density of states): 22 s on 16 vCPUs (AMD EPYC).", "Together these used 16 vCPU-minutes."]}}